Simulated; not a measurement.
{"material": "amorphous SiO₂/largely crystalline HfO₂ with an oxide layer of 75% Pb and 25% Sr", "family": "dipole layers between amorphous silica and largely crystalline hafnia", "design": {"dopant": "Pb", "codopant": "Sr", "share": 25}, "added_cations_1e14_per_cm2": {"Pb": 5.44, "Sr": 1.81}, "method": "Learned potentials made this structure. NEP89 quenched the two films, and PET-MAD relaxed them, and then, with every mass set to 25 u, melted the middle of the stack at 5000 K, held it at 3200 K for 4.5 ps, cooled it to 1400 K in 9 ps and then to 100 K, and relaxed it. r²SCAN at 500 eV (PAW, Γ point, dipole correction) then relaxed it for up to 12 steps, towards 0.12 eV/Å. Atoms tagged 0 stayed where the potentials put them, and those tagged 2 moved as one body. The undoped stacks' and crystalline oxides' values were calculated beforehand in the DFT code, with the same PAW files. A threshold shift is the vacuum step of a blank, which is the same stack with a layer of HfO₂, less this stack's.", "check_against_measurements": "This method missed its check: for six elements, differences between mean shifts were 0.32 V off, where 0.25 was allowed and predicting no change gives 0.44. That supports a large change's direction, and not its size. The other quantities are unchecked. No measured shift was compared for Pb. Measured with Sr alone, in other stacks: the most negative of five caps of unknown dose (Kirsch et al., Applied Physics Letters, 2008), whose shifts were 0.25 to 0.6 V in size (Sivasubramani et al., VLSI Symposium 2007).", "limits": "There is no silicon channel, gate metal or fixed charge, and the layer was put at the interface by hand. The potentials have no explicit long-range electrostatics. PET-MAD's energies favour large dipoles more than r²SCAN's do, so it probably exaggerates differences between layers. The slab's free faces can set its gap. The melt's height is fixed by an assumed volume for each oxide, which the added thickness mostly repeats.", "note": "This is one small glass. Its step scatters from glass to glass by 0.6 to 1.2 V, depending on the layer, so only the mean of many is a prediction. A state's shares are as the DFT code divides it among the atoms, and another division would give other shares.", "zero_of_the_shifts": "The blank only adds HfO₂ to HfO₂, which should shift nothing, yet its vacuum step lies 0.26 ± 0.05 V from that of the stack with no layer, for an unknown cause. So the zero of these shifts is unsure by about that much, and those from the blank were mostly more negative than the measured ones.", "threshold_shift_of_all_cells_V": {"mean": -1.01, "standard_error": 0.082, "cells": 128, "mean_from_the_stack_with_no_layer": -0.745}, "r2SCAN": {"vacuum_step_hafnia_less_silica_eV": 1.633, "slab_gap_eV": 2.206, "highest_filled_state_shares": {"O": 0.7, "Si": 0.01, "Hf": 0.02, "Pb": 0.26, "Sr": 0.0}, "lowest_empty_state_shares": {"O": 0.72, "Si": 0.23, "Hf": 0.0, "Pb": 0.01, "Sr": 0.04}, "threshold_shift_V": -2.381, "largest_force_left_eV_per_angstrom": 1.989, "dopants": {"Pb": {"effective_coordination_number": 3.19, "oxygen_bond_angstrom": 2.279, "share_of_its_oxygens_on_Si": 0.27, "share_of_its_oxygens_on_Hf": 0.67}, "Sr": {"effective_coordination_number": 4.32, "oxygen_bond_angstrom": 2.46, "share_of_its_oxygens_on_Si": 0.82, "share_of_its_oxygens_on_Hf": 0.18}}, "Si_O_Si_bridges": 45, "oxygens_on_one_Si": 6, "O_O_bonds": 0}, "structure_from_the_learned_potentials": {"cell_angstrom": [10.5, 10.5, 29.0], "elements": "O Si Si O Si Si O O O O O O O O Si Si O Si O O Si O Si O O O O O O O O O Si Si Si Si O Si O O O O O O O O O Si Si Si O O Si O Si Si Si O O Si O Si O O O O O O O O Si O O O O Hf O Hf Hf O O Hf O O Hf O O O O O O O O O Hf O O O O Hf Hf O Hf Hf Hf O O Hf O Hf O O Hf Hf Hf O Hf O Hf Hf O Hf O O O O O O O O O O O O Hf O O Hf O O Hf Hf O O Pb Pb Pb O O O O Sr Pb O Pb O O O Sr Pb", "tags": "0011110101001001111010101000011110000011100111111000010001011110000010012121122121112112222211121212122112222122222112121111111221211112222112121111111111111111", "positions_angstrom": [[3.792, 8.636, 7.428], [7.759, 6.128, 5.695], [9.801, 1.237, 9.277], [8.196, 9.606, 11.241], [0.164, 8.686, 8.761], [2.272, 9.356, 10.659], [2.529, 9.743, 5.499], [3.92, 4.997, 9.566], [0.84, 8.974, 7.302], [9.712, 7.34, 8.784], [9.82, 1.981, 7.831], [0.315, 0.647, 5.811], [1.256, 8.326, 9.918], [5.934, 2.507, 5.405], [5.158, 8.145, 8.169], [7.481, 0.522, 11.064], [9.36, 2.492, 13.695], [3.238, 0.949, 8.806], [4.319, 2.687, 16.436], [5.305, 6.587, 7.787], [1.661, 1.619, 11.092], [7.894, 6.068, 7.306], [4.759, 5.094, 11.01], [7.062, 10.428, 5.359], [6.537, 3.077, 9.423], [6.581, 5.103, 5.247], [7.075, 1.338, 7.557], [5.059, 8.904, 5.122], [7.426, 7.683, 5.286], [5.108, 8.185, 9.786], [3.242, 8.67, 11.712], [6.153, 0.548, 10.074], [7.44, 4.118, 10.304], [0.003, 4.905, 5.834], [1.467, 10.311, 6.584], [2.9, 5.617, 5.628], [6.392, 8.9, 7.427], [5.436, 4.038, 5.712], [4.401, 6.471, 11.719], [5.825, 8.568, 12.359], [8.455, 1.43, 10.087], [0.161, 3.307, 5.681], [8.515, 2.015, 5.508], [4.316, 3.862, 11.927], [1.444, 0.048, 11.364], [0.355, 2.106, 10.219], [2.791, 2.037, 9.938], [7.912, 2.691, 13.091], [6.116, 1.602, 8.831], [7.073, 1.446, 5.938], [10.377, 5.223, 7.433], [4.625, 1.343, 8.136], [3.629, 8.592, 5.792], [8.727, 4.863, 9.49], [6.535, 8.962, 5.788], [9.963, 1.967, 6.211], [4.356, 5.309, 8.052], [2.104, 2.331, 12.427], [9.2, 5.596, 5.113], [2.771, 3.852, 12.647], [3.23, 10.041, 9.558], [4.699, 8.027, 11.385], [10.048, 10.144, 9.112], [1.372, 5.433, 5.16], [4.016, 4.548, 5.041], [2.956, 5.472, 7.254], [5.168, 4.098, 7.328], [2.117, 0.875, 7.658], [6.995, 3.382, 14.246], [3.246, 7.139, 5.22], [9.157, 5.873, 8.286], [7.23, 1.309, 12.447], [4.271, 7.456, 23.959], [0.809, 6.421, 20.002], [0.774, 10.27, 23.914], [6.014, 0.081, 19.839], [4.335, 9.161, 20.293], [0.773, 3.65, 22.424], [4.274, 8.902, 22.437], [9.349, 4.012, 18.206], [6.025, 5.065, 21.942], [2.525, 5.279, 19.8], [7.774, 6.404, 20.058], [5.947, 9.294, 18.264], [4.272, 3.649, 22.426], [7.777, 3.911, 20.335], [0.81, 2.856, 16.46], [6.025, 10.315, 21.952], [0.772, 5.016, 23.899], [7.771, 10.269, 23.913], [7.775, 5.017, 23.899], [2.523, 5.064, 21.943], [6.102, 3.979, 18.286], [7.783, 8.326, 16.428], [2.522, 0.084, 19.81], [7.77, 2.212, 23.955], [2.518, 6.647, 18.104], [7.77, 7.456, 23.958], [2.522, 1.418, 18.161], [6.022, 6.312, 23.529], [7.765, 7.87, 18.536], [4.271, 2.21, 23.957], [0.773, 8.904, 22.439], [0.8, 2.665, 18.481], [7.748, 2.638, 18.793], [2.524, 2.535, 22.142], [9.523, 7.789, 22.147], [7.773, 8.903, 22.438], [9.522, 10.316, 21.957], [6.008, 5.337, 19.798], [6.022, 7.789, 22.146], [2.522, 10.316, 21.955], [9.522, 6.31, 23.529], [9.521, 1.068, 23.538], [2.522, 6.311, 23.529], [0.708, 9.162, 20.298], [9.52, 5.33, 19.776], [0.773, 2.212, 23.954], [9.535, 0.107, 19.841], [6.022, 1.064, 23.536], [2.517, 9.152, 18.444], [0.779, 7.92, 18.581], [9.413, 1.511, 18.265], [6.129, 1.47, 18.294], [4.269, 1.185, 19.995], [6.331, 5.285, 10.601], [7.777, 1.196, 20.222], [9.522, 2.537, 22.143], [4.277, 10.268, 23.911], [2.558, 3.918, 18.37], [4.274, 5.015, 23.899], [4.225, 6.427, 20.008], [0.708, 3.905, 20.218], [9.598, 9.311, 18.277], [4.261, 7.921, 18.572], [9.524, 5.064, 21.942], [6.021, 2.536, 22.143], [7.772, 3.651, 22.424], [2.523, 7.79, 22.147], [4.321, 3.903, 20.26], [4.303, 2.656, 18.504], [2.523, 1.066, 23.537], [7.77, 9.15, 20.202], [0.773, 7.456, 23.958], [5.171, 4.325, 15.292], [9.644, 9.555, 16.053], [2.469, 1.809, 15.53], [4.272, 8.079, 16.461], [6.036, 6.769, 18.298], [0.778, 1.186, 19.986], [8.007, 3.665, 11.712], [9.394, 3.828, 15.628], [2.505, 6.904, 15.804], [3.017, 3.934, 14.224], [7.819, 7.835, 12.281], [1.87, 4.826, 11.766], [9.5, 6.771, 18.281], [0.745, 8.078, 16.458], [1.384, 4.466, 9.604], [5.892, 9.52, 16.007]]}, "structure_after_r2SCAN": {"cell_angstrom": [10.5, 10.5, 29.0], "elements": "O Si Si O Si Si O O O O O O O O Si Si O Si O O Si O Si O O O O O O O O O Si Si Si Si O Si O O O O O O O O O Si Si Si O O Si O Si Si Si O O Si O Si O O O O O O O O Si O O O O Hf O Hf Hf O O Hf O O Hf O O O O O O O O O Hf O O O O Hf Hf O Hf Hf Hf O O Hf O Hf O O Hf Hf Hf O Hf O Hf Hf O Hf O O O O O O O O O O O O Hf O O Hf O O Hf Hf O O Pb Pb Pb O O O O Sr Pb O Pb O O O Sr Pb", "tags": "0011110101001001111010101000011110000011100111111000010001011110000010012121122121112112222211121212122112222122222112121111111221211112222112121111111111111111", "positions_angstrom": [[3.792, 8.636, 7.428], [7.759, 6.128, 5.695], [9.768, 1.204, 9.266], [8.24, 9.496, 11.349], [0.178, 8.679, 8.779], [2.302, 9.392, 10.693], [2.529, 9.743, 5.499], [3.914, 5.046, 9.56], [0.84, 8.974, 7.302], [9.739, 7.333, 8.751], [9.82, 1.981, 7.831], [0.315, 0.647, 5.811], [1.269, 8.384, 9.94], [5.934, 2.507, 5.405], [5.158, 8.145, 8.169], [7.49, 0.354, 11.069], [9.7, 2.152, 13.002], [3.233, 0.967, 8.82], [4.669, 2.623, 15.279], [5.305, 6.587, 7.787], [1.603, 1.683, 11.122], [7.894, 6.068, 7.306], [4.766, 5.162, 11.01], [7.062, 10.428, 5.359], [6.528, 3.014, 9.414], [6.581, 5.103, 5.247], [7.075, 1.338, 7.557], [5.059, 8.904, 5.122], [7.426, 7.683, 5.286], [5.161, 8.224, 9.774], [3.323, 8.69, 11.674], [6.159, 0.437, 10.044], [7.439, 4.08, 10.26], [0.003, 4.905, 5.834], [1.467, 10.311, 6.584], [2.9, 5.617, 5.628], [6.392, 8.9, 7.427], [5.436, 4.038, 5.712], [4.579, 6.57, 11.717], [5.881, 8.738, 12.408], [8.411, 1.316, 10.052], [0.161, 3.307, 5.681], [8.515, 2.015, 5.508], [4.142, 4.015, 11.934], [1.542, 0.109, 11.444], [0.347, 2.058, 10.139], [2.773, 2.047, 9.946], [8.217, 2.514, 12.865], [6.126, 1.536, 8.856], [7.073, 1.446, 5.938], [10.377, 5.223, 7.433], [4.625, 1.343, 8.136], [3.629, 8.592, 5.792], [8.719, 4.82, 9.432], [6.535, 8.962, 5.788], [9.963, 1.967, 6.211], [4.356, 5.309, 8.052], [1.969, 2.615, 12.332], [9.2, 5.596, 5.113], [2.528, 4.204, 12.504], [3.228, 10.055, 9.55], [4.84, 8.136, 11.402], [10.038, 10.126, 9.072], [1.372, 5.433, 5.16], [4.016, 4.548, 5.041], [2.956, 5.472, 7.254], [5.168, 4.098, 7.328], [2.117, 0.875, 7.658], [7.666, 3.253, 14.154], [3.246, 7.139, 5.22], [9.157, 5.873, 8.286], [7.205, 1.272, 12.376], [4.609, 7.286, 22.701], [1.126, 6.268, 18.685], [1.111, 10.1, 22.656], [6.367, -0.08, 18.625], [4.665, 8.989, 19.007], [1.111, 3.48, 21.166], [4.611, 8.732, 21.179], [9.853, 3.775, 16.988], [6.363, 4.895, 20.685], [2.84, 5.146, 18.532], [8.115, 6.289, 18.791], [6.379, 9.104, 17.056], [4.61, 3.479, 21.168], [8.109, 3.757, 19.003], [1.139, 2.218, 15.354], [6.362, 10.145, 20.695], [1.11, 4.845, 22.641], [8.108, 10.099, 22.656], [8.113, 4.846, 22.641], [2.861, 4.894, 20.685], [6.433, 3.844, 16.971], [8.057, 8.575, 14.784], [2.888, -0.141, 18.595], [8.108, 2.042, 22.697], [2.843, 6.503, 16.772], [8.108, 7.286, 22.7], [2.957, 1.184, 16.964], [6.359, 6.141, 22.271], [8.105, 7.705, 17.294], [4.608, 2.039, 22.699], [1.111, 8.733, 21.182], [1.122, 2.44, 17.345], [8.126, 2.432, 17.474], [2.861, 2.365, 20.884], [9.861, 7.619, 20.89], [8.11, 8.732, 21.18], [9.859, 10.145, 20.7], [6.353, 5.195, 18.547], [6.359, 7.618, 20.888], [2.86, 10.146, 20.697], [9.86, 6.14, 22.271], [9.859, 0.898, 22.28], [2.86, 6.141, 22.271], [1.035, 8.98, 19.002], [9.872, 5.159, 18.518], [1.11, 2.042, 22.696], [9.852, -0.096, 18.624], [6.36, 0.894, 22.278], [2.852, 8.987, 17.171], [1.103, 7.769, 17.26], [9.736, 1.248, 17.032], [6.442, 1.305, 17.058], [4.622, 1.018, 18.83], [6.314, 5.215, 10.525], [8.111, 1.05, 18.952], [9.859, 2.366, 20.886], [4.614, 10.098, 22.653], [2.848, 3.689, 17.196], [4.611, 4.845, 22.642], [4.57, 6.261, 18.695], [1.038, 3.763, 19.017], [9.812, 9.094, 17.04], [4.598, 7.76, 17.27], [9.861, 4.894, 20.684], [6.358, 2.366, 20.885], [8.109, 3.481, 21.167], [2.861, 7.62, 20.889], [4.707, 3.756, 18.999], [4.628, 2.473, 17.362], [2.86, 0.896, 22.279], [8.114, 8.971, 18.977], [1.11, 7.286, 22.7], [5.744, 4.372, 14.682], [10.062, 9.932, 14.942], [2.96, 1.271, 14.709], [4.673, 8.111, 15.212], [6.399, 6.573, 16.959], [1.132, 0.99, 18.763], [8.035, 3.633, 11.646], [10.41, 3.911, 14.583], [2.826, 7.08, 14.399], [2.383, 4.636, 14.036], [7.888, 7.826, 12.828], [1.728, 5.076, 11.403], [9.8, 6.555, 16.932], [1.007, 8.172, 15.198], [1.388, 4.316, 9.36], [6.066, 9.852, 14.897]]}, "run_times": ["melt and quench of 2 cells with the learned potential PET-MAD, 64 runs (160 atoms): 2,044 to 4,398 s each on 4 vCPUs (AMD EPYC, Intel Xeon).", "r²SCAN relaxation, 128 runs (160 atoms): 132 to 1,260 s each on 16 vCPUs (AMD EPYC, Intel Xeon).", "HSE06 single point, 4 runs (160 atoms): 402 to 963 s each on 16 vCPUs (AMD EPYC, Intel Xeon)."]}